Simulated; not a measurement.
{"title": "Ag dissolved in IrO₂", "series": ["Ag in conducting borides, oxides and phosphides, between the sites", "Ag in conducting borides, oxides and phosphides, on a metal's site", "Ag in conducting borides, oxides and phosphides, on a non-metal's site", "Guests in IrO₂, between the sites", "Guests in IrO₂, on the Ir site", "Guests in IrO₂, on the O site"], "method": "Plane-wave PAW DFT in our DFT code, in a neutral periodic cell of the ideal crystal, of fixed size, at 0 K, with no zero-point energy or spin–orbit coupling. The learned potentials PET-MAD-S 1.6 and PET-OMat-S 1.0 proposed starting structures, and give none of the values. r²SCAN relaxed them with quicker settings: a 2×2×2 k-mesh, a smearing of 0.2 eV, coarser grids, larger cores for a host's late metals, and plane waves that fade out around 390 eV. r²SCAN's energies are single points at those structures, on a 5×5×5 mesh (interpolated from a coarser one) with that cutoff at 570 eV and a search for lower electronic and magnetic states, and are extrapolated from a smearing of 0.1 eV to none. PBEsol, RPBE and optB86b-vdW gave single points on the coarse mesh, with spin only where r²SCAN has moments and with those structures stretched to each one's own lattice, and take r²SCAN's correction for the mesh.", "definitions": "A solution energy is that of putting one guest atom in the crystal, and is positive where that costs energy. The guest comes from face-centred cubic Ag. A removed host atom goes to a reservoir at either of two limits. Each is where the host meets that pure element (face-centred cubic Ir; O₂ gas) or, if that comes first, where the other element's vacancies cost nothing. Each method has its own limits, which are named as in r²SCAN. These are outer bounds, which ignore antisites, the host's other compounds and any that the guest would form. A relaxation volume is by how much the defect would swell the crystal at a fixed shape (which the bulk modulus also assumes), from the cell's pressure. The strain energy is roughly what that swelling would take off the solution energy, and hasn't been taken off. A route's highest saddle includes the making of any vacancy, and so is its activation energy in equilibrium, along its easiest direction. Routes and sites that aren't listed aren't compared, and may be lower.", "known_errors": "These solution energies haven't been checked against measurements. Interstitials' barriers in compounds haven't been checked against measurements. In compounds, activation energies were on average 51% off the measured ones, and 9 of 10 were too high. That misses our mark for the values. In tests, a final mesh 1.6 times as dense moved 9 solution energies by 0.03 eV on average (0.9% of their size, and 0.06 eV at most). Cells of twice the size moved 15 solution energies by 0.05 eV on average (1.4% of their size, and 0.19 eV at most). VASP in our DFT code's place moved 9 solution energies by 0.01 eV on average (0.3% of their size, and 0.03 eV at most).", "doubts": ["Some of these results are doubtful; see the notes after them."], "host": {"name": "IrO₂", "structure": "rutile", "space_group": "P4_2/mnm (136)", "r²SCAN lattice constants, Å": [4.488, 4.488, 3.161], "r²SCAN bulk modulus, GPa": 305, "supercell": "144 sites, at least 12.69 Å from their images", "formation energy, eV per atom": {"r²SCAN": -0.95, "PBEsol": -0.88, "RPBE": -0.61, "optB86b-vdW": -0.95}, "r²SCAN mean Bader charges, e": {"Ir": 1.86, "O": -0.93}, "r²SCAN chemical potentials, in eV from the pure elements'": {"Ir-rich": {"Ir": 0.0, "O": -1.43}, "O-rich": {"Ir": -2.86, "O": 0.0}}}, "sites": {"on the Ir site": {"solution energy, eV": {"against pure Ir": {"r²SCAN": 3.12, "PBEsol": 2.69, "RPBE": 2.49, "optB86b-vdW": 2.71}, "Ir-rich": {"r²SCAN": 3.12, "PBEsol": 2.69, "RPBE": 2.49, "optB86b-vdW": 2.71}, "O-rich": {"r²SCAN": 0.26, "PBEsol": 0.04, "RPBE": 0.66, "optB86b-vdW": -0.13}}, "agreement": "r²SCAN, PBEsol, RPBE and optB86b-vdW put its value against pure Ir from 2.49 to 3.12 eV, a spread of 20% of r²SCAN's value.", "in r²SCAN": {"guest's nearest atoms' distances, Å": {"O": [2.01, 2.01, 2.16, 2.16, 2.17, 2.17]}, "guest's Bader charge, e": 1.22, "guest's Bader volume, Å³": 12.5, "guest's moment, μB": 0.0, "relaxation volume, Å³": 4.8, "those distances in the perfect crystal, Å": {"O": [1.96, 1.96, 1.99, 1.99, 1.99, 1.99]}, "guest's distance from the site, Å": 0.0, "largest move of a host atom, Å": 0.18, "strain energy of the fixed cell, eV": 0.01, "atoms around the guest (x y z from it, Å)": "O -1.42 -1.43 0.00; O 1.43 1.42 0.00; O -0.90 0.90 -1.75; O -0.90 0.90 1.75; O 0.90 -0.90 1.75; O 0.90 -0.90 -1.75; Ir 0.00 0.00 -3.21; Ir 0.00 0.00 3.21; O -3.07 1.37 0.00; O -1.37 3.08 0.00; O 3.08 -1.37 0.00; O 1.37 -3.08 0.00"}}, "on the O site": {"solution energy, eV": {"against pure O": {"r²SCAN": 6.84, "PBEsol": 6.84, "RPBE": 6.14, "optB86b-vdW": 6.77}, "Ir-rich": {"r²SCAN": 5.41, "PBEsol": 5.51, "RPBE": 5.23, "optB86b-vdW": 5.35}, "O-rich": {"r²SCAN": 6.84, "PBEsol": 6.84, "RPBE": 6.14, "optB86b-vdW": 6.77}}, "agreement": "r²SCAN, PBEsol, RPBE and optB86b-vdW put its value against pure O from 6.14 to 6.84 eV, a spread of 10% of r²SCAN's value.", "in r²SCAN": {"guest's nearest atoms' distances, Å": {"O": [2.25, 2.42, 2.42, 2.48, 2.48, 2.9], "Ir": [2.34, 2.46, 2.46, 2.63]}, "guest's Bader charge, e": 0.39, "guest's Bader volume, Å³": 13.8, "guest's moment, μB": 0.0, "relaxation volume, Å³": 11.5, "those distances in the perfect crystal, Å": {"Ir": [1.96, 1.99, 1.99], "O": [2.43]}, "guest's distance from the site, Å": 1.12, "largest move of a host atom, Å": 0.27, "strain energy of the fixed cell, eV": 0.08, "atoms around the guest (x y z from it, Å)": "O -1.92 1.17 0.00; Ir -0.57 -2.27 0.00; O 0.49 1.74 1.61; O 0.49 1.74 -1.61; Ir 1.85 0.26 1.59; Ir 1.85 0.26 -1.59; O -1.42 -1.28 1.58; O -1.42 -1.28 -1.58; Ir -0.45 2.59 0.00; O 2.69 1.07 0.00; Ir -2.74 0.22 1.59; Ir -2.74 0.22 -1.59; O 0.93 -0.62 3.15; O 0.93 -0.62 -3.15; O 0.38 -2.95 1.58; O 0.38 -2.95 -1.58"}}, "added, as an interstitial": {"solution energy, eV": {"r²SCAN": 5.77, "PBEsol": 5.86, "RPBE": 5.79, "optB86b-vdW": 5.68}, "agreement": "r²SCAN, PBEsol, RPBE and optB86b-vdW put it from 5.68 to 5.86 eV, a spread of 3% of r²SCAN's value.", "in r²SCAN": {"form": "The guest lies off the sites, 1.81 Å from the nearest.", "guest's nearest atoms' distances, Å": {"O": [2.16, 2.16, 2.16, 2.16], "Ir": [2.53, 2.53, 2.53, 2.53]}, "guest's Bader charge, e": 0.71, "guest's Bader volume, Å³": 12.1, "guest's moment, μB": 0.0, "relaxation volume, Å³": 13.0, "atoms around the guest (x y z from it, Å)": "O -1.12 -1.65 -0.84; O 1.12 1.65 -0.84; O -1.65 1.12 0.84; O 1.65 -1.12 0.84; Ir 2.39 -0.02 -0.81; Ir -2.39 0.02 -0.81; Ir 0.02 2.39 0.82; Ir -0.02 -2.39 0.82; O 1.40 -0.88 -2.36; O -1.40 0.88 -2.36; O 0.88 1.40 2.36; O -0.88 -1.40 2.36; Ir 0.02 2.29 -2.38; Ir -0.02 -2.29 -2.38; Ir 2.29 -0.02 2.38; Ir -2.29 0.02 2.38; O -0.83 3.18 -0.79; O 0.83 -3.18 -0.79; O 3.18 0.83 0.80; O -3.18 -0.83 0.80", "strain energy of the fixed cell, eV": 0.1}}}, "compared": {"Ir-rich": {"lowest of these sites": {"r²SCAN": "Ir site", "PBEsol": "Ir site", "RPBE": "Ir site", "optB86b-vdW": "Ir site"}, "each route's highest saddle over the guest on its lowest site, eV": {"as an interstitial": {"r²SCAN": 2.7, "PBEsol": 3.21, "RPBE": 3.35, "optB86b-vdW": 3.02}, "by Ir vacancies": {"r²SCAN": 8.45, "PBEsol": 7.48, "RPBE": 6.13, "optB86b-vdW": 7.38}}, "lowest of these routes": {"r²SCAN": "as an interstitial", "PBEsol": "as an interstitial", "RPBE": "as an interstitial", "optB86b-vdW": "as an interstitial"}}, "O-rich": {"lowest of these sites": {"r²SCAN": "Ir site", "PBEsol": "Ir site", "RPBE": "Ir site", "optB86b-vdW": "Ir site"}, "each route's highest saddle over the guest on its lowest site, eV": {"as an interstitial": {"r²SCAN": 5.56, "PBEsol": 5.86, "RPBE": 5.18, "optB86b-vdW": 5.85}, "by Ir vacancies": {"r²SCAN": 5.59, "PBEsol": 4.83, "RPBE": 4.3, "optB86b-vdW": 4.55}}, "lowest of these routes": {"r²SCAN": "as an interstitial", "PBEsol": "by Ir vacancies", "RPBE": "by Ir vacancies", "optB86b-vdW": "by Ir vacancies"}}}, "notes_on_the_results": {"doubts": ["The route as an interstitial has doubts, which its own record lists.", "The route by Ir vacancies has doubts, which its own record lists."]}, "run_times": ["r²SCAN relaxation of the perfect supercell, in our DFT code (144 atoms): 59 s on 16 vCPUs (AMD EPYC).", "r²SCAN single points at the full cutoff, on the fine mesh with a search for lower electronic states, and on the coarse mesh, in our DFT code, 8 runs (144 to 145 atoms): 539 to 2,485 s each on 32 vCPUs (AMD EPYC, AMD EPYC 9755, Intel Xeon).", "single points in PBEsol, RPBE, optB86b-vdW, in our DFT code, 4 runs (144 to 145 atoms): 159 to 3,081 s each on 8 vCPUs (AMD EPYC).", "relaxations of a reference crystal or molecule in each functional, in our DFT code, 8 runs (1 to 6 atoms): 8 to 46 s each on 8 vCPUs (AMD EPYC, Intel Xeon).", "a search for single sites' forms with the learned potential PET-MAD-S 1.6, which only proposes structures, 2 runs (144 atoms): 142 to 228 s each on 4 vCPUs (AMD EPYC).", "r²SCAN relaxations of one site, in our DFT code, 2 runs (144 atoms): 196 to 253 s each on 8 vCPUs (Intel Xeon).", "a search for forms and paths with the learned potential PET-MAD-S 1.6, which only proposes structures (145 atoms): 685 s on 8 vCPUs (AMD EPYC).", "a stretch of the search for the lowest path, which is many r²SCAN relaxations and elastic bands, in our DFT code (145 atoms): 1,736 s on 16 vCPUs (AMD EPYC).", "single points in HSE06, in our DFT code (145 atoms): 3,860 s on 32 vCPUs (AMD EPYC 9755)."]}